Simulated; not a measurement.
{"formula": "Ba2Sr2Pt", "space_group": "C2/m", "property": "electric field gradients and quadrupole couplings", "method": {"name": "r²SCAN+rVV10", "program": "dft", "known_error": "These runs use's own PAW data, which differ from the ground state's."}, "notes": ["The gradients are for atoms at rest. Vzz is the tensor's principal value of largest size. A coupling is the size of eQVzz/h, for the isotope's tabulated quadrupole moment Q (Stone, IAEA, INDC(NDS)-0833, 2021). A site's number counts its element's sites in the structure's order.", "Spin–orbit coupling is left out, which can move the gradients at and beside Pt. In our tests it moved some heavy elements' by next to nothing, and Bi's in Bi₂Se₃ by over half.", "We haven't compared a gradient at Pt with measurement, so the known error doesn't cover it."], "caution": "Some of these results are doubtful; see the notes after them.", "values": {"sites": {"Ba1": {"Vzz_1e21_V_per_m2": -2.6, "asymmetry": 0.9, "isotope": "137Ba", "quadrupole_coupling_size_MHz": 14.8, "highest_NQR_line_MHz": 8.37}, "Ba2": {"Vzz_1e21_V_per_m2": 2.72, "asymmetry": 0.6, "isotope": "137Ba", "quadrupole_coupling_size_MHz": 15.5, "highest_NQR_line_MHz": 8.21}, "Sr1": {"Vzz_1e21_V_per_m2": -3.15, "asymmetry": 0.01, "isotope": "87Sr", "quadrupole_coupling_size_MHz": 23.2, "highest_NQR_line_MHz": 3.87}, "Sr2": {"Vzz_1e21_V_per_m2": 3.2, "asymmetry": 0.37, "isotope": "87Sr", "quadrupole_coupling_size_MHz": 23.6, "highest_NQR_line_MHz": 3.89}, "Pt": {"Vzz_1e21_V_per_m2": -3.97, "asymmetry": 0.98}}}, "structure": {"cell": {"a": 29.877, "b": 4.509, "c": 7.513, "beta": 103.15}, "sites": [["Ba", "4i", 0.0594, 0, 0.2517], ["Ba", "4i", 0.3166, 0, 0.4873], ["Sr", "4i", 0.1867, 0, -0.0032], ["Sr", "4i", 0.4288, 0, 0.2547], ["Pt", "4i", 0.1244, 0, 0.6253]], "relaxed_in": "r²SCAN+rVV10", "starting_structure": "a calculated one from the Alexandria database"}, "ground_state": {"method": "r²SCAN+rVV10", "program": "dft", "energy_above_hull_meV_per_atom": 13, "magnetic_order": null}, "notes_on_the_results": {"notes": ["By Löwdin's projections in the DFT code, Pt's d orbitals hold 9.17 electrons, and dxy + dx²−y² − (dxz + dyz)/2 − dz² is −0.02, with z along the axis of Vzz. These counts move charge from anions to cations, so they compare only between sites with like neighbours, and to about 0.03 electron. A positive imbalance makes Vzz more positive, but uneven p orbitals, which aren't counted, often outweigh it.", "The gradient at Pt is what is left of large parts that cancel.", "At Ba1, Ba2, Sr1 and Sr2, a coarser mesh of k-points may change the gradient by up to a quarter, or by 0.04 × 10²¹ V/m² where it is small.", "Where the asymmetry is near 1, Vzz's sign and axis say little."]}, "run_times": {"this_property": ["r²SCAN+rVV10 single point with electric field gradients (10 atoms, 960 k-points): 2.1 min on 16 vCPUs (Intel Xeon).", "r²SCAN+rVV10 single point with electric field gradients on a coarser k-mesh as a check (10 atoms, 405 k-points): 2.4 min on 4 vCPUs (Intel Xeon).", "r²SCAN+rVV10 single point (10 atoms, 192 k-points): 25 s on 16 vCPUs (AMD EPYC).", "Together these used 50 vCPU-minutes."]}}